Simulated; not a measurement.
{"formula": "SrNbSbO6", "space_group": "P-31c", "property": "Mössbauer parameters", "of": {"nucleus": "121Sb"}, "method": {"name": "r²SCAN", "program": "dft", "known_error": "In our tests its isomer shifts missed 16 measured ones by 0.5 mm/s on average, and its quadrupole couplings missed 83 measured ones of various elements, three of them Sb's, by 10% in the median."}, "notes": ["The parameters are for atoms at rest. Velocities are for the γ ray of 37.13 keV. The coupling is eQVzz, for the ground level's tabulated quadrupole moment Q of −543 mb (Stone, IAEA, INDC(NDS)-0833, 2021).", "The isomer shift is against InSb, from the density at the nucleus by a straight line that is fitted to the measured shifts of 16 sites. In our tests that line put InSb itself at +0.47 mm/s, and not at zero. How well it ranks similar crystals hasn't been tested.", "Spin–orbit coupling is left out, which can move the gradients at and beside Sb. In our tests it moved some heavy elements' by next to nothing, and Bi's in Bi₂Se₃ by over half.", "The remaining notes are on the crystal's structure and ground state.", "In a wide-gap oxide of Ti, V, Nb, Ta, Mo or W, the gap in r²SCAN is typically 0 to 15% below the measured edge of absorption, by our tests."], "structure": {"cell": {"a": 5.332, "c": 10.628}, "sites": [["Sr", "2b", 0, 0, 0], ["Nb", "2c", "1/3", "2/3", 0.25], ["Sb", "2d", "2/3", "1/3", 0.25], ["O", "12i", 0.0014, 0.3825, 0.6467]], "relaxed_in": "r²SCAN", "starting_structure": "a calculated one from the Alexandria database"}, "values": {"sites": {"Sb": {"isomer_shift_mm_per_s": 8.08, "quadrupole_coupling_mm_per_s": -0.41, "Vzz_1e21_V_per_m2": 0.94, "asymmetry": 0, "Vzz_axis": "along c"}}}, "ground_state": {"method": "r²SCAN", "program": "dft", "energy_above_hull_meV_per_atom": 58, "magnetic_order": "none"}, "notes_on_the_results": {"notes": ["By Löwdin's projections, Sb's valence shell holds 0.97 s and 1.74 p electrons, of which the p orbital along the axis of Vzz holds 0.57 electrons, and the two across it 0.58 each on average. These counts move charge from anions to cations, so they compare only between sites with like neighbours, and to about 0.03 electron. In our tests an imbalance of under 0.2 electron followed the gradient poorly. In a few test crystals an s electron was worth about −19 mm/s of shift, and a p electron +1."]}, "run_times": {"this_property": ["r²SCAN single point with electric field gradients (18 atoms, 196 k-points): 14 s on 4 vCPUs (AMD EPYC).", "r²SCAN single point (18 atoms, 196 k-points): 22 s on 4 vCPUs (AMD EPYC).", "Together these used 2.4 vCPU-minutes."]}}